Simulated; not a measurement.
{"formula": "Tl2Mn3F8", "space_group": "C2/m", "property": "effective masses", "method": {"name": "r²SCAN+U without spin–orbit coupling or phonons, as the bare bands' conductivity masses, averaged over each edge's carriers at 300 K", "program": "The DFT code and BoltzTraP2 26.3.1"}, "notes": ["A carrier's mass is the harmonic mean over directions.", "The distance to the next band is the least at one k-point, among the states within 0.1 eV of the edge.", "A density-of-states mass is that of one band with both spins which would hold as many carriers.", "Spin–orbit coupling on its heavy atoms can change the masses markedly.", "The moments are held in their order, which a real crystal may have lost at 300 K. Another order, even of nearly the same energy, can halve or double a heavy mass.", "Values are capped at 50 mₑ. A heavier mass is only rough, and the interpolation's noise can make it far too light.", "These masses can depend strongly on the U, and with the same U two codes differed by a quarter in one of our tests. Real carriers in such a crystal may hop as small polarons, which are left out.", "Coordinates of k are in the reciprocal axes of the conventional cell.", "The remaining notes are on the crystal's structure and ground state.", "In our tests on five chlorides and bromides, the gap in r²SCAN with a U was up to 1.5 eV too narrow. We have tested no fluoride, whose gap may be several eV too narrow.", "With spin–orbit coupling a gap in r²SCAN+U is usually too narrow, so it needn't be nearer the real one than the gap without.", "r²SCAN+U can choose the wrong magnetic order, or give one to a crystal that really has none."], "caution": "Some of these results are doubtful; see the notes after them.", "values": {"electron_mass_mₑ": 0.68, "electron_masses_by_direction_mₑ": {"at 6° from the normal to the bc plane": 0.42, "at 6° from c": 0.72, "along b": 1.5}, "electron_density_of_states_mass_mₑ": 0.5, "effective_density_of_conduction_states_at_300_K_per_cm3": 8.8e+18, "conduction_bottom_at": "zone-boundary point k = (1, 0, 0)", "distance_to_the_next_conduction_band_of_its_spin_eV": 0.58, "distance_to_the_conduction_bottom_of_the_other_spin_eV": 0.15, "hole_mass_mₑ": 6.3, "hole_masses_by_direction_mₑ": {"along c": 3.3, "along b": 5.9, "normal to the bc plane": "over 50"}, "hole_density_of_states_mass_mₑ": 5.5, "effective_density_of_valence_states_at_300_K_per_cm3": 3.3e+20, "valence_top_at": "zone-boundary point k = (0, 0, 0.5)", "distance_to_the_next_valence_band_of_its_spin_eV": 0.12, "distance_to_the_valence_top_of_the_other_spin_eV": 1.63}, "structure": {"cell": {"a": 13.099, "b": 6.594, "c": 5.639, "beta": 109.36}, "sites": [["Tl", "4i", 0.2855, 0, 0.8342], ["Mn", "2a", 0, 0, 0], ["Mn", "4h", 0, 0.2573, 0.5], ["F", "4i", 0.0853, 0, 0.4006], ["F", "4i", 0.4023, 0, 0.537], ["F", "8j", 0.0886, 0.2224, 0.884]], "relaxed_in": "r²SCAN+U (U = 1.7 eV on Mn)", "starting_structure": "a calculated one from the Alexandria database"}, "ground_state": {"method": "r²SCAN+U", "program": "dft", "energy_above_hull_meV_per_atom": 56, "magnetic_order": "ferromagnetic", "kind_of_order_is_decided_in_this_method": false}, "notes_on_the_results": {"notes": ["Holes, whose edge lies at the zone-boundary point k = (0, 0, 0.5): 3.32 mₑ along c, 5.92 along b and 310 normal to the bc plane, with a harmonic mean of 6.34. Their density-of-states mass, that of one band with both spins which would hold as many carriers as all their valleys do, is 5.54 mₑ. At the edge's own wavevector, the next band of its spin lies 0.35 eV lower. Among the states within 0.1 eV of the edge, that vertical distance falls to about 0.12 eV. The other spin's edge lies about 1.63 eV lower.", "The remaining notes are on the crystal's structure and ground state.", "The magnetic order is undecided, since the lowest states are too close to rank with confidence.", "The gap depends on the order: in r²SCAN+U and on the same k-points, another state, with opposed spins and no net moment, has a gap that is 0.13 eV wider."], "on_the_method": {"known_error": "We have no test on magnets or on bands as narrow as its holes', whose masses depend strongly on the functional and the U, and whose real carriers often hop as small polarons."}}, "run_times": {"this_property": ["r²SCAN+U single point with band energies, 6 runs (13 atoms, 192 k-points, spin-polarised): from 16 s (bands at 24 k-points) to 52 s (bands at 320 k-points) on 16 vCPUs, summing to 2.9 min.", "BoltzTraP2, band interpolation and Boltzmann transport (13 atoms, 8 bands, 609 irreducible k-points): 52 s on 4 vCPUs (AMD EPYC).", "Together these used 50 vCPU-minutes."]}}